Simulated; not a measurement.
{"formula": "Mg2SnO4", "space_group": "Pbam", "property": "orbital make-up of the electronic states", "method": {"name": "r²SCAN, with Löwdin's projections of the states", "program": "our DFT code", "known_error": "In our tests on 61 crystals, our DFT code and VASP agreed within 0.05 eV on a centre and 1 point on a share nine times in ten, but another choice of orbitals often changes a share by 10 to 60% of itself, and typically moves a centre by 0.1 eV, or by 0.3 for an early metal's d and 0.7 for a metal's p."}, "notes": ["Our DFT code projects the states on free atoms' orbitals, made orthogonal by Löwdin's method, and our own script averages over energy, so counts and shares are approximate.", "A shell's centre is the mean energy of the middle 80% of its filled states, over all its element's atoms, and its marks are the means around their 10% and 90% points. Its count includes its share of the bonds, so a formally empty shell has one too.", "What a shell has below the lowest energy that is counted, as in the 2s bands of N, O and F, is left out, so its count can be short.", "Energies are from the valence-band top, and states are counted down to −12 eV, or −17 for Sn 5s. A shell may have gaps between its marks, so its centre is a mean and needn't be a level. Weight in a distant band can pull a mark far out, and the centre too.", "The shares of the highest filled and the lowest empty state are means over any states that are degenerate with them. Those within 0.3 eV can differ, since a flatter band nearby can outweigh that state.", "These states are calculated without spin–orbit coupling, which would split Sn 5p.", "The remaining notes are on the crystal's structure and ground state.", "The gap in r²SCAN is typically 20 to 30% too narrow, by our tests."], "caution": "Some of these results are doubtful; see the notes after them.", "values": {"filled_shells": {"Sn 5s": {"electrons_per_atom": 0.6, "centre_eV": -5.98, "lower_mark_eV": -7.6, "upper_mark_eV": -4.6}, "Sn 5p": {"electrons_per_atom": 0.9, "centre_eV": -3.47, "lower_mark_eV": -4.5, "upper_mark_eV": -1.9}, "O 2p": {"electrons_per_atom": 5.3, "centre_eV": -1.91, "lower_mark_eV": -4.5, "upper_mark_eV": -0.5}}, "shares_within_0.3_eV_of_the_valence_band_top_percent": {"O 2p": 97, "the rest": 2}, "shares_within_0.3_eV_of_the_conduction_band_bottom_percent": {"Sn 5s": 26, "O 2p": 13, "Sn 5p": 1, "the rest": 60}, "shares_of_the_highest_filled_state_percent": {"O 2p": 99, "the rest": 1}, "shares_of_the_lowest_empty_state_percent": {"Sn 5s": 26, "O 2p": 10, "the rest": 64}}, "structure": {"cell": {"a": 5.149, "b": 9.828, "c": 3.069}, "sites": [["Mg", "4g", 0.0191, 0.288, 0], ["Sn", "2b", 0, 0, 0.5], ["O", "4g", 0.2903, 0.5886, 0], ["O", "4h", 0.2196, 0.8243, 0.5]], "relaxed_in": "r²SCAN", "starting_structure": "a calculated one from the Materials Project"}, "ground_state": {"method": "r²SCAN", "program": "our DFT code", "energy_above_hull_meV_per_atom": 43, "magnetic_order": "none"}, "notes_on_the_results": {"notes": ["The rest of the states lies in shells that aren't named, such as most elements' outer s, or in no orbital, as between the atoms. At the conduction-band bottom it is so large that the named shells are a poor description. Most metals' empty p shells aren't projected on, so their neighbours' counts and shares take in part of that weight.", "The remaining notes are on the crystal's structure and ground state.", "The crystal's relaxation moved far from the starting structure.", "The crystal lies 43 meV per atom above another structure of this formula, one from Alexandria in space group P4_122."]}, "run_times": {"this_property": ["Our DFT code, r²SCAN single point with density of states (14 atoms, 120 k-points, 1,188-point k-mesh for the density of states): 14 s on 16 vCPUs (AMD EPYC)."]}}